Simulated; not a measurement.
{"formula": "RhRuO4", "space_group": "I4_1md", "property": "Mössbauer parameters", "of": {"nucleus": "99Ru"}, "method": {"name": "r²SCAN", "program": "dft", "known_error": "In our tests its isomer shifts missed 11 measured ones by 0.06 mm/s on average, of a range of 1.9."}, "notes": ["The parameters are for atoms at rest. Velocities are for the γ ray of 89.4 keV. The coupling is eQVzz, for the excited level's tabulated quadrupole moment Q of +231 mb (Stone, IAEA, INDC(NDS)-0833, 2021).", "The hyperfine field rests on the calculated magnetic order, leaves out its orbital and dipolar parts, which can be as large, and isn't given as a value. In our tests on two oxides, with parallel spins, it was 0.9 and 2.9 times the measured one.", "The isomer shift is against Ru metal, from the density at the nucleus by a straight line that is fitted to the measured shifts of 11 sites. Four of those are complex ions, which we calculated in salts of our own choice. We haven't compared this nucleus's calculated couplings with measured ones.", "The gradients are those of the magnetic state, whose order, uneven filling of the orbitals or slight distortion can give a site a gradient or an asymmetry that the structure's symmetry forbids.", "The gradient at Ru depends on how its open d shell is filled, which spin–orbit coupling, left out here, can change. In our tests on four salts of Fe with nearly degenerate d orbitals, the splittings were mostly 1.6 to 3 times too large.", "The remaining notes are on the crystal's structure and ground state.", "Without a U, r²SCAN can turn an insulating oxide or halide with moments into a metal.", "r²SCAN can give a metal moments that are too large, or that the real one lacks, and can choose the wrong order."], "caution": "The crystal's structure or ground state is in some doubt; see the notes after the results.", "structure": {"cell": {"a": 6.355, "c": 6.189}, "sites": [["Rh", "4a", 0, 0, 0], ["Ru", "4a", 0, 0, 0.4993], ["O", "8b", 0, 0.192, 0.2526], ["O", "8b", 0, 0.195, 0.7466]], "relaxed_in": "r²SCAN", "starting_structure": "a calculated one from the Alexandria database"}, "values": {"sites": {"Ru": {"isomer_shift_mm_per_s": -0.15, "quadrupole_coupling_mm_per_s": 1.06, "Vzz_1e21_V_per_m2": 13.7, "asymmetry": 0.56, "Vzz_axis": "at right angles to c (towards a neighbouring O)", "contact_hyperfine_field_T": null}}}, "ground_state": {"method": "r²SCAN", "program": "dft", "energy_above_hull_meV_per_atom": 7, "magnetic_order": "antiferromagnetic"}, "notes_on_the_results": {"notes": ["At Ru the calculation gives a contact hyperfine field of size 20.2 T.", "By Löwdin's projections, Ru's d orbitals hold 6.22 electrons, and dxy + dx²−y² − (dxz + dyz)/2 − dz² is +0.44, with z along the axis of Vzz. These counts move charge from anions to cations, so they compare only between sites with like neighbours, and to about 0.03 electron. A positive imbalance makes Vzz more positive, but uneven p orbitals, which aren't counted, often outweigh it.", "The remaining notes are on the crystal's structure and ground state.", "The crystal lies 7 meV per atom above another structure of this formula, one from OQMD in space group Cmmm.", "The ground state leaves out spin–orbit coupling, which is strong on Ru, and can change or remove the moments, and with them the order and any gap."]}, "run_times": {"this_property": ["r²SCAN single point with electric field gradients, 2 runs (12 atoms, spin-polarised): 49 s (9×9×9 k-mesh) and 83 s (1,372 k-points) on 16 vCPUs (AMD EPYC).", "r²SCAN single point (12 atoms, 9×9×9 k-mesh, spin-polarised): 82 s on 16 vCPUs (AMD EPYC).", "Together these used 57 vCPU-minutes."]}}